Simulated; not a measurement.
{"formula": "BaEu2V2O8", "space_group": "R-3m", "property": "magnetic ordering temperature, exchange couplings and magnons", "method": {"name": "r²SCAN+U (U = 5.4 eV on Eu) linear response, with a classical Monte Carlo", "program": "The DFT code and UppASD 6.0.2", "known_error": "It gave 0.5 to 2.9 times the measured one, and came within a quarter for none."}, "notes": ["The spins are turned slightly, with all the electrons free to relax, and the energy is mapped on E = −Σ J e·e over pairs of unit vectors, so a positive J favours parallel spins.", "The Curie–Weiss temperature is much rougher than an ordering temperature, and can have the wrong sign where couplings compete.", "A coupling's neighbours are the number of such pairs that an atom of its first site has, on average.", "With the same couplings, quantum spins S would have mean-field and Curie–Weiss temperatures (S + 1)/S times as large as these classical ones.", "The model leaves out the spins' dipolar energy, which matters where they order at a few kelvin.", "With a U the couplings and magnons may still be too strong. Classical spins order too low, which can hide that in the temperature.", "The remaining notes are on the crystal's structure and ground state.", "r²SCAN can make the volume of a compound of divalent Eu 5% too small.", "r²SCAN puts europium's filled 4f states too high, so the real gap may be much wider than r²SCAN's.", "r²SCAN can choose the wrong magnetic order, or give one to a crystal that really has none."], "caution": "The crystal's structure or ground state is in some doubt; see the notes after the results.", "values": {"curie_temperature_K": 11, "mean_field_temperature_K": 21, "curie_weiss_temperature_K": 21, "model_keeps_the_order": true, "magnon_bandwidth_meV": 3.1, "spin_wave_stiffness_meV_Å2": 2.4, "exchange_stiffness_pJ_per_m": 0.07, "mean_spins_with_what_they_induce_μB": {"Eu": 7.0}, "chief_couplings": [{"pair": "Eu–Eu", "distance_Å": 3.56, "neighbours": 3, "J_meV": 1.76}, {"pair": "Eu–Eu", "distance_Å": 5.62, "neighbours": 6, "J_meV": 0.01}, {"pair": "Eu–Eu", "distance_Å": 6.2, "neighbours": 3, "J_meV": 0.02}]}, "structure": {"cell": {"a": 5.615, "c": 20.247}, "sites": [["Ba", "3a", 0, 0, 0], ["Eu", "6c", 0, 0, 0.2027], ["V", "6c", 0, 0, 0.4092], ["O", "6c", 0, 0, 0.3244], ["O", "18h", 0.168, 0.832, 0.1059]], "relaxed_in": "r²SCAN", "starting_structure": "a calculated one from the Open Quantum Materials Database"}, "ground_state": {"method": "r²SCAN", "program": "dft", "energy_above_hull_meV_per_atom": 18, "magnetic_order": "ferromagnetic"}, "notes_on_the_results": {"notes": ["Europium's couplings are weak, so they can be sensitive to the PAW data, to the U, and to the orbitals on which that acts, which here are orthogonalised pseudo-atomic ones.", "In this calculation it is an insulator.", "All of one atom's couplings add up to: Eu +5.47 meV. The model fades them out between 7 and 14 Å, and each sum is of the faded ones, though the chief couplings are given whole.", "In the model this order is stable against every small turn, so no spiral, canting or other order lies lower.", "The magnons are from linear spin-wave theory without anisotropy. Their stiffness is the geometric mean of three principal values that run from 0.76 to 4.3 meV Å².", "The response is on a k-mesh of 108 points, with a smearing of 0.05 eV.", "The remaining notes are on the crystal's structure and ground state.", "Going by its formulas, the lowest mixture of competing phases holds more trivalent Eu than the crystal does. r²SCAN binds that ion too weakly, and so puts the crystal too low against that mixture."]}, "run_times": {"this_property": ["r²SCAN+U single point (13 atoms, 108 k-points, spin-polarised, light settings): 27 s on 4 vCPUs (Intel Xeon).", "r²SCAN+U single point with exchange couplings (13 atoms, 108 k-points, spin-polarised): 5.9 min on 4 vCPUs (Intel Xeon).", "UppASD, classical Heisenberg Monte Carlo temperature scan with the model's ground state and spin waves (2 spins and 125 couplings per cell, supercells of some thousands of spins): 91 s on 2 vCPUs (Intel Xeon).", "Together these used 28 vCPU-minutes."]}}